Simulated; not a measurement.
{"formula": "Ba6GaGe2", "space_group": "Immm", "property": "orbital make-up of the electronic states", "method": {"name": "r²SCAN, with Löwdin's projections of the states", "program": "our DFT code", "known_error": "In our tests on 61 crystals, our DFT code and VASP agreed within 0.05 eV on a centre and 1 point on a share nine times in ten, but another choice of orbitals often changes a share by 10 to 60% of itself, and typically moves a centre by 0.1 eV, or by 0.3 for an early metal's d and 0.7 for a metal's p."}, "notes": ["Our DFT code projects the states on free atoms' orbitals, made orthogonal by Löwdin's method, and our own script averages over energy, so counts and shares are approximate.", "A shell's centre is the mean energy of the middle 80% of its filled states, over all its element's atoms, and its marks are the means around their 10% and 90% points. Its count includes its share of the bonds, so a formally empty shell has one too.", "Energies are from the Fermi level, and states are counted down to −17 eV. A shell may have gaps between its marks, so its centre is a mean and needn't be a level. Weight in a distant band can pull a mark far out, and the centre too.", "Densities of states are of both spins, and are converged to about 5%, except beside narrow peaks and in dips. Those at the Fermi level are averaged over about 0.1 eV, so beside a steep edge they take in its tail.", "The rest of the states lies in shells that aren't named, such as most elements' outer s, or in no orbital, as between the atoms. Most metals' empty p shells aren't projected on, so their neighbours' counts and shares take in part of that weight.", "The empty d shell of Ba is projected on for the shares, and not for the counts.", "The d shell of Ba is wide enough to take in part of the neighbours' states, so its weight at the Fermi level can be too high.", "These states are calculated without spin–orbit coupling, which would split Ba 5p."], "caution": "The crystal's structure or ground state is in some doubt; see the notes after the results.", "values": {"filled_shells": {"Ba 5p": {"electrons_per_atom": 6.0, "centre_eV": -14.09, "lower_mark_eV": -14.4, "upper_mark_eV": -13.8}, "Ga 4s": {"electrons_per_atom": 1.7, "centre_eV": -5.19, "lower_mark_eV": -5.5, "upper_mark_eV": -4.1}, "Ga 4p": {"electrons_per_atom": 3.1, "centre_eV": -0.61, "lower_mark_eV": -2.5, "upper_mark_eV": -0.1}, "Ge 4s": {"electrons_per_atom": 1.7, "centre_eV": -7.24, "lower_mark_eV": -8.7, "upper_mark_eV": -5.7}, "Ge 4p": {"electrons_per_atom": 4.0, "centre_eV": -1.05, "lower_mark_eV": -3.5, "upper_mark_eV": -0.2}}, "states_at_the_fermi_level_per_eV_per_atom": 0.72, "mean_states_per_eV_per_atom_in_ranges_from_the_fermi_level": {"−1.5 to 0 eV": 1.0, "−0.3 to 0 eV": 1.12, "0 to 0.3 eV": 0.35, "0 to 1.5 eV": 0.74}, "shares_at_the_fermi_level_percent": {"Ba 5d": 44, "Ge 4p": 21, "Ga 4p": 20, "the rest": 13}, "states_at_the_fermi_level_per_eV_per_atom_of_its_element": {"Ba 5d": 0.48, "Ga 4s": 0.02, "Ga 4p": 1.32, "Ge 4s": 0.007, "Ge 4p": 0.69}}, "structure": {"cell": {"a": 11.036, "b": 11.705, "c": 11.73}, "sites": [["Ba", "8l", 0, 0.1841, 0.246], ["Ba", "8m", 0.3254, 0, 0.34], ["Ba", "8n", 0.2743, 0.1689, 0], ["Ga", "2a", 0, 0, 0], ["Ga", "2c", 0.5, 0.5, 0], ["Ge", "4g", 0, 0.3189, 0], ["Ge", "4j", 0.5, 0, 0.1095]], "relaxed_in": "r²SCAN", "starting_structure": "a calculated one from the Alexandria database"}, "ground_state": {"method": "r²SCAN", "program": "our DFT code", "energy_above_hull_meV_per_atom": 86, "magnetic_order": "ferromagnetic"}, "notes_on_the_results": {"notes": ["Within 1.5 eV of the Fermi level the density of states, per eV and atom and averaged over about 0.1 eV, is highest (1.49) at the upper end of that range. Within 1.5 eV of the Fermi level it is lowest (0.22) at +0.25 eV.", "The remaining notes are on the crystal's structure and ground state.", "DFT often gives a metal weak moments that the real one lacks, so this one's may not be real."]}, "run_times": {"this_property": ["Our DFT code, r²SCAN single point with density of states, 2 runs (18 atoms, 5×5×5 k-mesh, 8×8×8 k-mesh for the density of states, spin-polarised): 7.2 to 8.1 min each on 16 vCPUs (Intel Xeon).", "Of these, the runs added for the analysis of the shells (methods run: r²SCAN) used 2.2 vCPU-hours.", "Of these, the runs added for the analysis of the Fermi level (methods run: r²SCAN) used 1.9 vCPU-hours.", "A calculation may also rest on runs that weren't added for it."]}}